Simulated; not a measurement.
{"property": "hyperfine couplings of a paramagnetic defect, as ESR and ENDOR would see them", "host": "4H-SiC", "formula": "SiC", "defect": "Be on a site of Si next to Mg on a site of Si", "symbol": "Be_Si–Mg_Si", "charge": 0, "spin_S": "1", "lies_on": "the hexagonal site of Si and the hexagonal site of Si", "method": "Every coupling is calculated by DFT, and not measured, in the plane-wave PAW program VASP 6.6.1 (a patched build), with the tensors as in Szász, Hornos, Marsman and Gali (Phys. Rev. B 88, 075202). Each is under its method's name: the screened hybrid HSE06; DD-PBE0, an unscreened hybrid with a share of 1/ε∞ = 0.151 of exact exchange (with ε∞ from r²SCAN in our DFT code); the meta-GGA r²SCAN; or the GGA PBEsol. With less exact exchange a trapped carrier tends to spread further. The cell has 160 sites, on r²SCAN's lattice from our DFT code, with the Γ point alone, a cutoff of 405 eV and the PAW files Be_sv, C, Mg_pv and Si_GW. The starting structure and the spin came from an earlier search over sites, shapes and spins, in r²SCAN and HSE06 in our DFT code. HSE06 relaxed it at that spin, aiming at forces under 0.05 eV/Å. Each method was then made self-consistent at that one structure and spin, from HSE06's orbitals. To show the one k-point's error, which is probably smaller in the hybrids, PBEsol was also run on a 2×2×2 Monkhorst–Pack mesh. The contact term includes VASP's perturbative term for the core's polarisation at C, which VASP finds with a GGA's potential in every method. It leaves out the frozen core's polarisation at Mg and Si. The calculation is scalar-relativistic, with no spin–orbit coupling, and so has no g shift and no orbital term. It has no vibrations either. Nuclear spins, moments and abundances are from EasySpin's table, after Stone (IAEA INDC(NDS)-0658 and 0650).", "lab_check": "For nuclei other than transition-metal guests' own, the method passed its check against 73 measured couplings of 45 centres: HSE06's median error in a coupling's size was 7%, with 65 within 30%. DD-PBE0's was 7%, r²SCAN's 10% and PBEsol's 19%. HSE06's median error in 16 measured quadrupole couplings' sizes was 8%, and 58 of 71 centres had the point group of their source's model. Signs weren't checked, and many of the measured values were read from abstracts or from others' tables. Another 8 measured centres have no finished calculation.", "known_error": "In tests in HSE06 on a few centres, the largest coupling of the atom with the most spin changed by up to 7% in a cell twice as large (5 centres, in SiC, AlN, Si₃N₄ and HfO₂), by up to 3% with a higher cutoff and finer grids (9 centres), and by under 1% when relaxed further (10). In the first two of those tests, weaker couplings changed by up to 11% and 6%. All of those were at the Γ point. For five more centres in smaller cells of InGaZnO₄, In₂O₃ and ZnO, three of them at a mean-value point, the higher cutoff and finer grids changed none by over 4%. In narrower gaps the spin reaches further, and the errors are larger: for Se⁺ in Si, in PBEsol, 512 sites on a mesh changed the nearest Si's coupling by about 20%, and a weaker one by over a factor of two. Each PAW file was tested on a few small radicals or free ions, against all-electron X2C in PySCF in the same functional, with the coupling's operator by our own code. Each isotope below has VASP's error in a for the worst test with s-like spin, and for the worst with pure p or d spin, whose a comes from polarisation alone, where there was such a test. Those errors are percentages of the all-electron HSE06 value, and a positive one lies on the side away from zero. With p or d spin, much of r²SCAN's and PBEsol's difference from HSE06 in a is this error in the core's treatment, so b and the atoms' spins compare the functionals more fairly. The field gradients weren't tested in that way. Quadrupole couplings of B, Zn, Ga, Ge and In may be somewhat off. Searching 61 defects again, with three times the random moves, found a lower state at 7 of their 183 stable charges (4%).", "definitions": "Couplings are for H = S·A·I, with the state's whole spin S, and include the sign of the isotope's magnetic moment. The isotropic part a is the contact term. The axial part b is half of the dipolar principal value of largest size, so an axial tensor has a + 2b along its axis and a − b across it. At g = 2, 28.0 MHz splits a line by 1 mT. Vzz is the electric field gradient's principal value of largest size, and η is |Vxx − Vyy|/|Vzz|. In the methods other than HSE06, b and Vzz are from the principal values whose axes lie nearest to HSE06's. An atom's spin is the net spin, in electrons, of all the space that is nearer to it than to any other atom, so a vacancy's is shared among its neighbours. The parts by angular momentum are those within its PAW sphere, which misses much of a diffuse orbital and can take in some of a neighbour's. Places are in Å from the defect's middle. They and the axes are in the Cartesian frame of the primitive cell below. A small v is a vacancy.", "notes": ["In HSE06 the opposed spins add to -0.45, with up to -0.33 on one atom. If that is a further unpaired electron, and not just polarisation, one determinant isn't a pure spin state, and these couplings lack the projection on to one, which can change them by a third or more.", "The quadrupole coupling of Be may be somewhat too large, through its PAW file.", "In r²SCAN the a of Be is a little rough. "], "structure_in_HSE06": {"in_words": "One Mg lies on a 4-fold site of Si, with 4 C at 2.13 to 2.16 Å. One Be lies on a 4-fold site of Si, with 4 C at 1.79 to 2.16 Å. Those two atoms are 2.80 Å apart.", "atoms_as_element_x_y_z_spin": ["Mg 0.64 1.25 -0.06 0.14", "Be -0.64 -1.25 0.06 -0.03", "C -1.12 0.26 -0.77 0.35", "C 0.75 -2.17 -0.67 -0.01", "C -0.80 -1.27 1.87 -0.02", "C 2.46 0.40 -0.75 0.47", "C 0.73 1.40 2.08 0.48", "C -2.44 -2.13 -0.74 -0.33", "C 0.72 3.30 -0.73 0.37"]}, "spin_on_all_atoms_by_element": {"HSE06": {"Be": -0.03, "C": 1.85, "Mg": 0.14, "Si": 0.04}, "DD-PBE0": {"Be": -0.01, "C": 1.83, "Mg": 0.12, "Si": 0.07}, "r²SCAN": {"Be": -0.02, "C": 1.86, "Mg": 0.12, "Si": 0.03}, "PBEsol": {"Be": 0.01, "C": 1.78, "Mg": 0.08, "Si": 0.13}, "PBEsol on the mesh": {"Be": 0.0, "C": 1.76, "Mg": 0.1, "Si": 0.14}}, "isotopes": {"²⁵Mg": {"I": "5/2", "γ/2π_MHz/T": -2.608, "Q_barn": 0.199, "natural_abundance_percent": 10.0, "tests_on_radicals": {"with s-like spin": {"all_electron_a_in_HSE06_MHz": -177, "VASP's_error_percent": {"HSE06": 0, "r²SCAN": -6, "PBEsol": 0}}, "VASP's_error_in_b_in_HSE06_percent": 1}}, "⁹Be": {"I": "3/2", "γ/2π_MHz/T": -5.983, "Q_barn": 0.0529, "natural_abundance_percent": 100.0, "tests_on_radicals": {"with s-like spin": {"all_electron_a_in_HSE06_MHz": -180, "VASP's_error_percent": {"HSE06": 0, "r²SCAN": -8, "PBEsol": 1}}, "VASP's_error_in_b_in_HSE06_percent": -4}}, "¹³C": {"I": "1/2", "γ/2π_MHz/T": 10.708, "natural_abundance_percent": 1.07, "tests_on_radicals": {"with s-like spin": {"all_electron_a_in_HSE06_MHz": 288, "VASP's_error_percent": {"HSE06": 1, "r²SCAN": 9, "PBEsol": 5}}, "with pure p spin": {"all_electron_a_in_HSE06_MHz": 83.2, "VASP's_error_percent": {"HSE06": 5, "r²SCAN": 40, "PBEsol": 19}}, "VASP's_error_in_b_in_HSE06_percent": 3}}, "²⁹Si": {"I": "1/2", "γ/2π_MHz/T": -8.465, "natural_abundance_percent": 4.6832, "tests_on_radicals": {"with s-like spin": {"all_electron_a_in_HSE06_MHz": -416, "VASP's_error_percent": {"HSE06": 1, "r²SCAN": -5, "PBEsol": 2}}, "with pure p spin": {"all_electron_a_in_HSE06_MHz": -145, "VASP's_error_percent": {"HSE06": 3, "r²SCAN": -15, "PBEsol": 8}}, "VASP's_error_in_b_in_HSE06_percent": -1}}}, "about_the_shells": "No symmetry was imposed on the runs. The approximate point group has those of the crystal's operations that keep the nearby atoms within 0.07 Å (0.2 Å in a flexible network, if its bonds match), and the main spins and their couplings within 15%, in HSE06 or on a mesh if one was run. Spins and tensors are averaged over it, since the supercell and its k-point often have less symmetry than the defect. Where they split like nuclei by more than that, the group found is too low. A shell is the nuclei of one element that lie about as far from the defect's middle and whose principal values match within about 5% of the largest, by symmetry or by chance. Its values are their mean, and its place, neighbours and axis are those of one of them. Only the defect's own atoms, those with the most spin and the most strongly coupled are given, and none that lies nearly as close to the defect's image in the next cell. The values are for one frozen structure, whose spin can be gathered on fewer atoms than ESR finds. A real centre that hops or tunnels between like distortions shows their average, and one on another of the host's sites may differ.", "approximate_point_group": "C1", "shells": [{"nucleus": "²⁵Mg", "count": 1, "role": "the defect's own", "place_Å": "0.64 1.25 -0.06", "from_the_nearest_atom_with_the_most_spin_Å": 2.13, "neighbours": "4 C at 2.13 to 2.16 Å", "spin_on_each_atom": {"HSE06": 0.137, "DD-PBE0": 0.116, "r²SCAN": 0.123, "PBEsol": 0.083, "PBEsol on the mesh": 0.096}, "spin_in_its_sphere_in_HSE06": {"s": -0.009, "p": 0.049, "d": 0.017}, "isotropic_a_MHz": {"HSE06": 11.6, "DD-PBE0": 9.38, "r²SCAN": 6.01, "PBEsol": 3.68, "PBEsol on the mesh": 3.6}, "axial_b_MHz": {"HSE06": 0.65, "DD-PBE0": 0.85, "r²SCAN": 0.63, "PBEsol": 1.04, "PBEsol on the mesh": 1.12}, "principal_values_in_HSE06_MHz": [12.9, 11.3, 10.7], "axis_of_b_in_HSE06": "0.45 0.89 -0.02", "quadrupole_coupling_eQVzz/h_MHz": {"HSE06": -4.04, "DD-PBE0": -3.71, "r²SCAN": -3.34, "PBEsol": -1.95, "PBEsol on the mesh": -2.26}, "η_in_HSE06": 0.51}, {"nucleus": "⁹Be", "count": 1, "role": "the defect's own", "place_Å": "-0.64 -1.25 0.06", "from_the_nearest_atom_with_the_most_spin_Å": 3.6, "neighbours": "3 C at 1.79 to 1.82 Å", "spin_on_each_atom": {"HSE06": -0.031, "DD-PBE0": -0.015, "r²SCAN": -0.021, "PBEsol": 0.006, "PBEsol on the mesh": 0.003}, "spin_in_its_sphere_in_HSE06": {"p": -0.014}, "isotropic_a_MHz": {"HSE06": -0.53, "DD-PBE0": -0.1, "r²SCAN": -0.1, "PBEsol": 0.19, "PBEsol on the mesh": 0.17}, "axial_b_MHz": {"HSE06": 0.55, "DD-PBE0": 0.28, "r²SCAN": 0.42, "PBEsol": 0.05, "PBEsol on the mesh": 0.06}, "principal_values_in_HSE06_MHz": [-1.52, -0.65, 0.57], "axis_of_b_in_HSE06": "0.79 0.53 0.32", "quadrupole_coupling_eQVzz/h_MHz": {"HSE06": 1.47, "DD-PBE0": 1.4, "r²SCAN": 1.39, "PBEsol": 1.31, "PBEsol on the mesh": 1.32}, "η_in_HSE06": 0.11}, {"nucleus": "¹³C", "count": 2, "role": "the one with the most spin in HSE06", "place_Å": "2.46 0.40 -0.76", "neighbours": "3 Si at 1.85 to 1.87 Å and 1 Mg at 2.13 Å", "spin_on_each_atom": {"HSE06": 0.479, "DD-PBE0": 0.437, "r²SCAN": 0.435, "PBEsol": 0.332, "PBEsol on the mesh": 0.369}, "spin_in_its_sphere_in_HSE06": {"s": 0.014, "p": 0.26}, "isotropic_a_MHz": {"HSE06": 20.0, "DD-PBE0": 15.9, "r²SCAN": 32.1, "PBEsol": 10.8, "PBEsol on the mesh": 12.6}, "core's_part_of_a_in_HSE06_MHz": -26.7, "axial_b_MHz": {"HSE06": 22.4, "DD-PBE0": 20.5, "r²SCAN": 20.8, "PBEsol": 14.9, "PBEsol on the mesh": 16.8}, "principal_values_in_HSE06_MHz": [64.8, -3.02, -1.9], "axis_of_b_in_HSE06": "0.77 -0.56 -0.30"}, {"nucleus": "¹³C", "count": 1, "place_Å": "0.72 3.30 -0.73", "from_the_nearest_atom_with_the_most_spin_Å": 3.39, "neighbours": "3 Si at 1.85 to 1.86 Å and 1 Mg at 2.16 Å", "spin_on_each_atom": {"HSE06": 0.372, "DD-PBE0": 0.344, "r²SCAN": 0.335, "PBEsol": 0.269, "PBEsol on the mesh": 0.262}, "spin_in_its_sphere_in_HSE06": {"s": 0.013, "p": 0.205}, "isotropic_a_MHz": {"HSE06": 22.2, "DD-PBE0": 17.9, "r²SCAN": 28.9, "PBEsol": 11.9, "PBEsol on the mesh": 12.7}, "core's_part_of_a_in_HSE06_MHz": -21.0, "axial_b_MHz": {"HSE06": 17.3, "DD-PBE0": 15.9, "r²SCAN": 15.7, "PBEsol": 11.9, "PBEsol on the mesh": 11.7}, "principal_values_in_HSE06_MHz": [56.8, 5.52, 4.28], "axis_of_b_in_HSE06": "-0.10 0.94 -0.32"}, {"nucleus": "¹³C", "count": 1, "place_Å": "-2.44 -2.13 -0.74", "from_the_nearest_atom_with_the_most_spin_Å": 5.52, "neighbours": "3 Si at 1.86 to 1.90 Å", "spin_on_each_atom": {"HSE06": -0.327, "DD-PBE0": -0.179, "r²SCAN": -0.249, "PBEsol": -0.016, "PBEsol on the mesh": -0.027}, "spin_in_its_sphere_in_HSE06": {"s": -0.012, "p": -0.172}, "isotropic_a_MHz": {"HSE06": -22.5, "DD-PBE0": -12.3, "r²SCAN": -25.6, "PBEsol": -1.49, "PBEsol on the mesh": -1.6}, "core's_part_of_a_in_HSE06_MHz": 17.3, "axial_b_MHz": {"HSE06": -15.2, "DD-PBE0": -8.48, "r²SCAN": -12.2, "PBEsol": -1.1, "PBEsol on the mesh": -1.37}, "principal_values_in_HSE06_MHz": [-52.9, -7.48, -7.12], "axis_of_b_in_HSE06": "0.79 0.55 0.28"}, {"nucleus": "¹³C", "count": 1, "place_Å": "-1.12 0.26 -0.77", "from_the_nearest_atom_with_the_most_spin_Å": 3.58, "neighbours": "1 Be at 1.79 Å, 2 Si at 1.85 to 1.86 Å and 1 Mg at 2.14 Å", "spin_on_each_atom": {"HSE06": 0.345, "DD-PBE0": 0.199, "r²SCAN": 0.295, "PBEsol": 0.046, "PBEsol on the mesh": 0.068}, "spin_in_its_sphere_in_HSE06": {"s": 0.008, "p": 0.182}, "isotropic_a_MHz": {"HSE06": 6.52, "DD-PBE0": 1.99, "r²SCAN": 20.2, "PBEsol": -0.73, "PBEsol on the mesh": 0.61}, "core's_part_of_a_in_HSE06_MHz": -18.7, "axial_b_MHz": {"HSE06": 15.9, "DD-PBE0": 8.81, "r²SCAN": 13.5, "PBEsol": 0.85, "PBEsol on the mesh": 1.81}, "principal_values_in_HSE06_MHz": [38.4, -10.0, -8.77], "axis_of_b_in_HSE06": "0.78 0.56 0.27"}, {"nucleus": "²⁹Si", "count": 1, "place_Å": "2.26 -1.32 -0.04", "from_the_nearest_atom_with_the_most_spin_Å": 1.87, "neighbours": "4 C at 1.84 to 1.90 Å", "spin_on_each_atom": {"HSE06": 0.003, "DD-PBE0": 0.007, "r²SCAN": 0.002, "PBEsol": 0.013, "PBEsol on the mesh": 0.013}, "spin_in_its_sphere_in_HSE06": {"s": -0.004, "p": -0.003, "d": 0.01}, "isotropic_a_MHz": {"HSE06": 17.1, "DD-PBE0": 14.1, "r²SCAN": 15.3, "PBEsol": 8.59, "PBEsol on the mesh": 6.38}, "axial_b_MHz": {"HSE06": -1.43, "DD-PBE0": -1.35, "r²SCAN": -1.39, "PBEsol": -1.04, "PBEsol on the mesh": -0.82}, "principal_values_in_HSE06_MHz": [19.2, 17.9, 14.2], "axis_of_b_in_HSE06": "-0.39 0.90 -0.19"}, {"nucleus": "¹³C", "count": 1, "place_Å": "3.84 -2.16 -0.68", "from_the_nearest_atom_with_the_most_spin_Å": 2.91, "neighbours": "4 Si at 1.88 to 1.90 Å", "spin_on_each_atom": {"HSE06": 0.084, "DD-PBE0": 0.089, "r²SCAN": 0.09, "PBEsol": 0.093, "PBEsol on the mesh": 0.079}, "spin_in_its_sphere_in_HSE06": {"s": 0.003, "p": 0.052}, "isotropic_a_MHz": {"PBEsol": 4.74, "PBEsol on the mesh": 7.21}, "core's_part_of_a_in_HSE06_MHz": -5.45, "axial_b_MHz": {"HSE06": 4.95, "DD-PBE0": 5.06, "r²SCAN": 5.19, "PBEsol": 4.79, "PBEsol on the mesh": 3.99}, "principal_values_in_HSE06_MHz": [15.5, 1.07, 0.34], "axis_of_b_in_HSE06": "-0.62 0.78 0.12"}], "zero_field_splitting": {"about": "It's for H = D(Sz² − S(S+1)/3) + E(Sx² − Sy²), and has only the electrons' magnetic dipole interaction, in one spin-polarised determinant. That leaves out spin–orbit coupling, which matters beside heavier atoms, or where two spins share one atom or a diatomic. It isn't corrected for spin contamination, which can change it by tens of per cent. A D or an E under about 150 MHz can be wholly the supercell's, and where E is near D/3, D's sign means little. Unless symmetry makes it zero, a small E beside a large D is rough, and is given only as a bound. It missed its check against 8 measured centres in diamond, SiC and h-BN: HSE06's median error in D's size was 42%, with 6 too large, and PBEsol's was 23%.", "D_MHz": {"HSE06": 1737, "DD-PBE0": 1472, "r²SCAN": 1433, "PBEsol": 1326}, "axis_in_HSE06": "0.55 0.83 0.05"}, "agreement_between_methods": {"about": "Each is against HSE06. The overlap is 1 − Σ|s − s′|/Σ(|s| + |s′|) over all atoms, and is 1 where their spins are the same. The counts and the mean are over the shells above that have a principal value of 5 MHz or more in HSE06, and the mean is of the changes' sizes, in the principal value whose axis lies nearest to that of HSE06's largest.", "DD-PBE0": {"overlap_of_the_atoms'_spins": 0.89, "shells_with_the_same_sign_of_a": "7 of 7", "same_strongest_shell": true, "mean_change_in_the_largest_principal_value_percent": 21}, "r²SCAN": {"overlap_of_the_atoms'_spins": 0.93, "shells_with_the_same_sign_of_a": "7 of 7", "same_strongest_shell": true, "mean_change_in_the_largest_principal_value_percent": 18}, "PBEsol": {"overlap_of_the_atoms'_spins": 0.68, "shells_with_the_same_sign_of_a": "6 of 7", "same_strongest_shell": true, "mean_change_in_the_largest_principal_value_percent": 54}}, "host_crystal": {"space_group": "P6_3mc", "primitive_cell_Å": ["3.0779 0.0000 0.0000", "-1.5390 2.6655 0.0000", "0.0000 0.0000 10.0772"], "supercell_matrix": [[0, 4, 0], [2, -1, -1], [-5, -2, 0]], "nearest_image_Å": 12.3}, "run_times": ["a rough start in PBEsol or PBEsol+U, an HSE06 relaxation, and the couplings in HSE06 and then in the three other methods, and in PBEsol on a mesh, in VASP (160 atoms): 12,927 s on 16 vCPUs (Intel Xeon)."]}